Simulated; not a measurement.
{"formula": "Sr2NiMoO6", "space_group": "I4/m", "property": "effective masses", "method": {"name": "r²SCAN+U without spin–orbit coupling or phonons, as the bare bands' conductivity masses, averaged over each edge's carriers at 300 K", "program": "The DFT code and BoltzTraP2 26.3.1", "known_error": "We have no test on magnets, whose masses depend strongly on the functional and the U."}, "notes": ["A carrier's mass is the harmonic mean over directions.", "The distance to the next band is the least at one k-point, among the states within 0.1 eV of the edge.", "The masses are averaged over magnetic domains.", "The moments are held in their order, which a real crystal may have lost at 300 K. Another order, even of nearly the same energy, can halve or double a heavy mass.", "Values are capped at 50 mₑ. A heavier mass is only rough, and the interpolation's noise can make it far too light.", "These masses can depend strongly on the U, and with the same U two codes differed by a quarter in one of our tests. Real carriers in such a crystal may hop as small polarons, which are left out.", "The remaining notes are on the crystal's structure and ground state.", "In our tests on oxides of divalent Mn or Ni, the gap in r²SCAN with a U was mostly too narrow, by up to 1.8 eV.", "r²SCAN+U can choose the wrong magnetic order, or give one to a crystal that really has none."], "values": {"electron_mass_mₑ": 3.0, "electron_masses_by_direction_mₑ": {"in the ab plane": 3.2, "along c": 2.6}, "electron_density_of_states_mass_mₑ": 5.9, "effective_density_of_conduction_states_at_300_K_per_cm3": 3.6e+20, "distance_to_the_next_conduction_band_of_its_spin_eV": 0.04, "hole_mass_mₑ": 2.8, "hole_masses_by_direction_mₑ": {"in the ab plane": 1.9, "along c": "over 50"}, "hole_density_of_states_mass_mₑ": 5.8, "effective_density_of_valence_states_at_300_K_per_cm3": 3.5e+20, "distance_to_the_next_valence_band_of_its_spin_eV": 0.15}, "structure": {"cell": {"a": 5.541, "c": 7.948}, "sites": [["Sr", "4d", 0, 0.5, 0.25], ["Ni", "2a", 0, 0, 0], ["Mo", "2b", 0, 0, 0.5], ["O", "4e", 0, 0, 0.2589], ["O", "8h", 0.2228, 0.2949, 0]], "relaxed_in": "r²SCAN+U (U = 2.4 eV on Ni and 2.7 eV on Mo)", "starting_structure": "a measured one from the Crystallography Open Database"}, "ground_state": {"method": "r²SCAN+U", "program": "dft", "energy_above_hull_meV_per_atom": 0, "magnetic_order": "antiferromagnetic"}, "notes_on_the_results": {"notes": ["Holes: 1.91 mₑ in the ab plane and 77 along c, with a harmonic mean of 2.83. Their density-of-states mass, with all bands and valleys, is 5.75 mₑ. At the edge's own wavevector, the next band of its spin lies 0.33 eV lower. Among the states within 0.1 eV of the edge, that vertical distance falls to about 0.15 eV.", "The magnetic cell is twice as large as the crystal's primitive cell. That folds the bands, so the next band can be the same one, brought from another wavevector."]}, "run_times": {"this_property": ["r²SCAN+U single point with band energies, 5 runs (20 atoms, 256 k-points, spin-polarised): from 74 s to 3.4 min (both of those: bands at 320 k-points) on 16 vCPUs, summing to 11 min.", "BoltzTraP2, band interpolation and Boltzmann transport (20 atoms, 22 bands, 676 irreducible k-points): 15 s on 4 vCPUs (Intel Xeon).", "Together these used 2.9 vCPU-hours."]}}